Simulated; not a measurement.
{"title": "The residual resistivity of amorphous Ir80Si20", "composition, at.%": {"Ir": 80.0, "Si": 20.0}, "series": ["The residual resistivity of amorphous Ir–Si"], "method": "The Kubo–Greenwood formula, summed by our own script on the levels and velocities of plane-wave PAW DFT in VASP 6.6.1, in r²SCAN, PBEsol and LDA, all on structures that PBEsol relaxed at 400 eV on 2×2×2 k-points. Each method has one self-consistent run on each cell, on 8 other inequivalent k-points, at 400 eV, with a Gaussian smearing of 0.1 eV and the PBE PAW datasets Si and Ir. The runs have no spin, and no moments were tried. A periodic cell conducts perfectly by itself, so each one's conductivity, as a mean over directions, was summed with an added scattering rate η of 0.1 to 0.5 eV (a Lorentzian's half width), and fitted to 1/(ρ + aη) + cη. The result is the cells' mean ρ, and the extrapolation is our own. The atoms are at rest, so it leaves out phonons, as well as grain boundaries, surfaces, spin–orbit coupling and localisation beyond the cell.", "structures found by": "Three glasses of 140 atoms in a cube were quenched on the learned potential PET-MAD-XS, which has no spin, with every mass set to 40 u. Each random packing was held at 4200 K for 4 ps, cooled to 1260 K at a fixed volume, in 20 ps, and then further at zero pressure. The learned potential PET-MAD relaxed its atoms, and PBEsol then relaxed those and its volume. That is a far faster quench than any real one, and a deposited film may be less dense, differently ordered, partly crystalline or of several phases.", "our tests": "We haven't tested the size of the glass's cell, or the speed of its quench.", "lab check": "This method missed its lab check on glasses. r²SCAN (or PBEsol, for one with moments) was off by a factor of 1.5 on average, where our limit for passing is 1.35, against the measured resistivities of 14 amorphous alloys of transition metals with Si, Al or N. It was too low for 12 of them, and sevenfold too low for the richest in Si. It also put two of Ti with Si in the wrong order, among three pairs that differ only in composition. All were of two elements, only one had N, and none had Cu, Ru, Rh, Ir, B, C, O or two transition metals.", "results": {"r²SCAN": {"the residual resistivity, in µΩ·cm": 130, "the same from each cell alone, µΩ·cm": [129, 136, 125], "the same from η of 0.2 to 0.6 eV, µΩ·cm": 129, "states at the Fermi level, per eV and atom": 0.77}, "PBEsol": {"the residual resistivity, in µΩ·cm": 126, "the same from each cell alone, µΩ·cm": [126, 131, 122], "the same from η of 0.2 to 0.6 eV, µΩ·cm": 125, "states at the Fermi level, per eV and atom": 0.83}, "LDA": {"the residual resistivity, in µΩ·cm": 125, "the same from each cell alone, µΩ·cm": [125, 129, 120], "the same from η of 0.2 to 0.6 eV, µΩ·cm": 124, "states at the Fermi level, per eV and atom": 0.83}}, "the methods' range, as % of their mean": 4, "the relaxed cells, in PBEsol": {"density, g/cm³": 18.6, "shortest and typical distance from an atom of the first element to the nearest of the second, Å": {"Si–Si": [2.6, 3.3], "Si–Ir": [2.28, 2.36], "Ir–Ir": [2.53, 2.62]}}, "the first cell": {"vectors, Å": [[12.591, 0.0, 0.0], [0.0, 12.591, 0.0], [0.0, 0.0, 12.591]], "atoms, Å": [["Si", 11.59, 1.33, 5.01], ["Si", 9.97, 10.59, 5.13], ["Si", 0.98, 12.11, 2.27], ["Si", 9.16, 0.1, 10.42], ["Si", 10.65, 7.95, 4.01], ["Si", 7.89, 3.36, 8.05], ["Si", 10.12, 5.49, 9.68], ["Si", 1.31, 3.94, 10.38], ["Si", 5.5, 10.21, 9.11], ["Si", 7.99, 4.37, 12.26], ["Si", 4.17, 1.03, 1.27], ["Si", 3.8, 8.43, 6.16], ["Si", 7.22, 8.3, 2.42], ["Si", 6.31, 2.95, 5.18], ["Si", 5.33, 3.36, 0.28], ["Si", 11.45, 4.36, 2.74], ["Si", 11.43, 8.57, 11.81], ["Si", 6.18, 7.27, 10.04], ["Si", 2.65, 3.42, 4.71], ["Si", 5.26, 1.56, 8.81], ["Si", 5.05, 10.77, 0.45], ["Si", 11.94, 7.74, 8.13], ["Si", 7.8, 7.8, 6.3], ["Si", 0.99, 11.73, 7.51], ["Si", 1.55, 10.31, 11.13], ["Si", 6.14, 5.89, 3.27], ["Si", 2.38, 5.73, 0.74], ["Si", 9.89, 1.2, 1.39], ["Ir", 1.8, 4.06, 6.9], ["Ir", 11.46, 12.34, 6.83], ["Ir", 0.27, 6.08, 6.69], ["Ir", 6.08, 8.37, 12.1], ["Ir", 12.0, 0.16, 0.48], ["Ir", 7.43, 5.06, 5.92], ["Ir", 10.06, 6.33, 2.31], ["Ir", 3.23, 12.58, 5.35], ["Ir", 3.59, 7.11, 11.75], ["Ir", 1.81, 1.26, 0.76], ["Ir", 3.06, 1.62, 11.0], ["Ir", 9.18, 9.54, 3.04], ["Ir", 9.83, 3.02, 9.39], ["Ir", 9.86, 4.88, 4.67], ["Ir", 6.53, 10.93, 11.18], ["Ir", 11.38, 0.79, 9.35], ["Ir", 3.16, 9.19, 1.04], ["Ir", 0.13, 9.97, 8.96], ["Ir", 0.9, 2.23, 8.69], ["Ir", 9.27, 0.22, 5.06], ["Ir", 0.69, 12.01, 4.64], ["Ir", 9.86, 5.96, 12.0], ["Ir", 3.62, 8.07, 3.67], ["Ir", 8.15, 4.47, 2.73], ["Ir", 5.64, 3.96, 7.69], ["Ir", 2.24, 5.94, 4.92], ["Ir", 7.86, 9.67, 9.09], ["Ir", 8.16, 0.14, 0.01], ["Ir", 0.68, 10.35, 0.71], ["Ir", 7.64, 6.47, 0.89], ["Ir", 2.89, 10.47, 8.53], ["Ir", 10.37, 1.76, 11.7], ["Ir", 1.78, 5.83, 8.94], ["Ir", 3.3, 4.29, 11.66], ["Ir", 11.81, 9.97, 3.66], ["Ir", 10.49, 7.11, 6.21], ["Ir", 5.75, 5.62, 11.93], ["Ir", 10.04, 2.44, 3.49], ["Ir", 5.65, 7.15, 5.26], ["Ir", 4.77, 1.36, 3.76], ["Ir", 3.69, 5.53, 2.79], ["Ir", 3.06, 11.81, 12.32], ["Ir", 1.91, 8.24, 10.04], ["Ir", 11.68, 10.92, 11.18], ["Ir", 9.82, 4.71, 7.26], ["Ir", 7.51, 10.26, 0.96], ["Ir", 12.18, 6.67, 10.39], ["Ir", 5.71, 3.62, 2.74], ["Ir", 11.8, 8.3, 1.59], ["Ir", 2.09, 1.44, 3.44], ["Ir", 5.35, 9.75, 2.57], ["Ir", 6.12, 12.37, 2.03], ["Ir", 7.77, 11.41, 6.86], ["Ir", 7.45, 2.49, 0.95], ["Ir", 1.28, 4.37, 2.98], ["Ir", 7.78, 2.19, 10.88], ["Ir", 4.25, 8.12, 8.8], ["Ir", 12.1, 4.54, 8.63], ["Ir", 4.33, 5.58, 9.6], ["Ir", 4.05, 2.3, 6.29], ["Ir", 1.12, 7.72, 12.47], ["Ir", 7.49, 1.79, 3.47], ["Ir", 10.6, 10.66, 1.12], ["Ir", 1.26, 12.33, 9.93], ["Ir", 4.75, 4.69, 5.13], ["Ir", 5.62, 0.95, 12.0], ["Ir", 9.09, 10.35, 11.43], ["Ir", 7.13, 9.59, 4.66], ["Ir", 7.68, 4.96, 9.94], ["Ir", 0.37, 1.78, 11.23], ["Ir", 5.11, 7.25, 1.57], ["Ir", 6.59, 12.2, 4.69], ["Ir", 7.12, 12.58, 9.18], ["Ir", 6.64, 1.31, 6.88], ["Ir", 8.23, 6.99, 4.14], ["Ir", 11.33, 2.44, 7.23], ["Ir", 5.44, 3.26, 10.43], ["Ir", 8.72, 2.76, 5.8], ["Ir", 3.36, 3.14, 8.83], ["Ir", 4.59, 10.4, 4.91], ["Ir", 1.01, 3.71, 0.41], ["Ir", 12.19, 6.15, 4.18], ["Ir", 12.32, 3.64, 5.11], ["Ir", 8.62, 12.03, 2.61], ["Ir", 10.1, 3.7, 0.92], ["Ir", 3.35, 3.2, 1.63], ["Ir", 2.9, 0.56, 7.94], ["Ir", 3.99, 9.64, 11.0], ["Ir", 4.44, 12.23, 9.97], ["Ir", 12.12, 5.78, 0.72], ["Ir", 1.42, 7.15, 2.48], ["Ir", 10.42, 8.72, 9.63], ["Ir", 3.54, 11.78, 2.75], ["Ir", 1.29, 1.63, 6.03], ["Ir", 9.44, 9.36, 7.07], ["Ir", 6.22, 6.52, 7.84], ["Ir", 12.0, 9.67, 6.35], ["Ir", 3.68, 6.16, 7.06], ["Ir", 9.19, 0.9, 7.77], ["Ir", 11.61, 4.09, 11.3], ["Ir", 1.77, 9.92, 3.13], ["Ir", 8.82, 7.01, 8.35], ["Ir", 10.14, 11.16, 8.87], ["Ir", 9.38, 8.35, 0.6], ["Ir", 12.41, 2.22, 2.28], ["Ir", 11.15, 12.54, 3.08], ["Ir", 5.98, 9.22, 7.02], ["Ir", 1.0, 8.22, 4.88], ["Ir", 2.13, 10.29, 5.95], ["Ir", 5.09, 11.76, 7.2], ["Ir", 8.32, 7.74, 10.88], ["Ir", 1.7, 8.22, 7.44]]}, "run_times": ["melting and quenching, on the learned potential PET-MAD-XS, 3 runs (140 atoms): 962 to 970 s each on 4 vCPUs (AMD EPYC).", "relaxations with the learned potential PET-MAD, and not DFT, 3 runs (140 atoms): 38 to 51 s each on 4 vCPUs (AMD EPYC).", "PBEsol relaxation, in VASP, 6 runs (140 atoms): 479 to 3,043 s each on 32 vCPUs (AMD EPYC).", "r²SCAN single point with optical matrix elements, in VASP, 3 runs (140 atoms): 1,285 to 2,176 s each on 32 vCPUs (AMD EPYC).", "PBEsol single point with optical matrix elements, in VASP, 3 runs (140 atoms): 1,572 to 1,869 s each on 32 vCPUs (AMD EPYC).", "LDA single point with optical matrix elements, in VASP, 3 runs (140 atoms): 1,010 to 2,498 s each on 32 vCPUs (AMD EPYC, Intel Xeon)."]}